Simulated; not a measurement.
{"formula": "V4FeGaC2", "space_group": "P-6m2", "property": "plasma frequency and Fermi velocity", "method": {"name": "r²SCAN", "program": "The DFT code and BoltzTraP2 26.3.1", "known_error": "In our tests on 28 metals, its plasma frequencies missed the measured ones by 13% in the median and were mostly too high, most of all in the magnets Fe and FeSn, at 1.7 and 2.6 times the measured."}, "notes": ["BoltzTraP2 interpolated the bands from 510 irreducible k-points. The sums over the Fermi surface are at 300 K, without spin–orbit coupling. The plasma frequency is Drude's, unscreened. All electrons are taken to have one mean free path λ, which isn't calculated. Correlations that make electrons heavier are left out.", "These are the figures of the magnetic order that is given, and can change much with that order.", "The remaining notes are on the crystal's structure and ground state.", "r²SCAN puts the magnetic metals Cr, Fe and Co too low in energy beside many of their compounds, so one that has been made can seem unstable, most of all where that element is among its competing phases.", "r²SCAN can give a metal moments that are too large, or that the real one lacks, and can choose the wrong order."], "caution": "The crystal's structure or ground state is in some doubt; see the notes after the results.", "structure": {"cell": {"a": 2.885, "c": 12.764}, "sites": [["V", "2g", 0, 0, 0.3355], ["V", "2h", "1/3", "2/3", 0.1588], ["Fe", "1a", 0, 0, 0], ["Ga", "1d", "1/3", "2/3", 0.5], ["C", "2i", "2/3", "1/3", 0.2476]], "relaxed_in": "r²SCAN", "starting_structure": "a calculated one from the Open Quantum Materials Database"}, "values": {"plasma_frequency_eV": 2.68, "rms_fermi_velocity_1e5_m_per_s": 2.56, "resistivity_times_mean_free_path_1e-16_ohm_m2": 20.5, "lowest_plasma_frequency_eV": 1.63, "highest_plasma_frequency_eV": 3.07, "resistivity_times_mean_free_path_along_best_axis_1e-16_ohm_m2": 15.9, "resistivity_times_mean_free_path_along_worst_axis_1e-16_ohm_m2": 47.2, "spin_polarisation_of_current_percent": -2}, "ground_state": {"method": "r²SCAN", "program": "dft", "energy_above_hull_meV_per_atom": 86, "magnetic_order": "ferrimagnetic", "kind_of_order_is_decided_in_this_method": false}, "notes_on_the_results": {"notes": ["The plasma frequency is 3.07 eV in the ab plane and 1.63 along c, with a root mean square of 2.68.", "The resistivity times λ is 15.9 × 10⁻¹⁶ Ω m² in the ab plane and 47.2 along c, with a harmonic mean of 20.5.", "The mean plasma frequency is 1.87 eV for the majority spin and 1.92 eV for the minority spin, which add in squares. In these sums the two spins have 0.23 and 0.26 states per eV and atom, with root-mean-square velocities of 2.62 and 2.52 × 10⁵ m/s. With one relaxation time, the current's spin polarisation is 2%, in favour of the minority spin.", "The remaining notes are on the crystal's structure and ground state.", "The magnetic order is undecided, since the lowest states are too close to rank with confidence."]}, "run_times": {"this_property": ["r²SCAN single point with band energies, 5 runs (8 atoms, 1,156 k-points, spin-polarised): from 12 s (bands at 90 k-points) to 66 s (bands at 320 k-points) on 16 vCPUs, summing to 2.8 min.", "BoltzTraP2, band interpolation and Boltzmann transport, 3 runs (8 atoms, 16 bands): from 5 s (90 irreducible k-points) to 11 s (510 irreducible k-points) on 4 vCPUs (AMD EPYC), summing to 22 s.", "Together these used 46 vCPU-minutes."]}}